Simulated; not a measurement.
{"formula": "WMoAl2", "space_group": "P4mm", "property": "relaxed structure and formation energy", "method": {"name": "r²SCAN", "program": "our DFT code", "known_error": "On alloys and other crystals with few anions or none in our tests, it missed measured formation enthalpies by 0.05 eV per atom and volumes by 1.5% on average. Its competing phases and elements may have used any of our builds. Put on one zero, their energies agreed within 0.13 meV per atom in nine of ten, but about one magnetic run in fifty ended in another state."}, "notes": ["A learned potential took the relaxation's first steps, and DFT finished it. No distortion of lower symmetry was looked for, except any that an order of spins or orbitals brings, so the crystal may be unstable against one.", "The values with spin–orbit coupling rest on a further run, with no atom moved. All the others leave it out. In our tests on six compounds, our DFT code and VASP differed by 0.01 eV per atom on average in the coupling's effect on the formation energy.", "The hull is built from a list of measured and predicted phases of these elements, in the same method. Most of those were relaxed by a learned potential and then loosely by DFT, which in a few left the potential's cell as it was.", "In our tests the cohesive energies of 22 transition metals missed by 0.4 eV per atom on average, and a compound carries its elements' errors in proportion.", "The states at the Fermi level are averaged over about 0.1 eV.", "A label such as Al1 counts that element's sites, in the structure's order.", "The formation energy is relative to bcc W, bcc Mo and fcc Al.", "Our list of phases has no other structure of this formula, so none was compared."], "structure": {"cell": {"a": 3.231, "c": 5.858}, "sites": [["W", "1a", 0, 0, 0], ["Mo", "1b", 0.5, 0.5, 0.2333], ["Al", "1a", 0, 0, 0.49], ["Al", "1b", 0.5, 0.5, 0.7407]], "relaxed_in": "r²SCAN", "before_relaxation": {"source": "a calculated one from the Alexandria database", "space_group": "P4mm", "cell": {"a": 3.256, "c": 5.857}, "sites": [["W", "1a", 0, 0, 0], ["Mo", "1b", 0.5, 0.5, 0.2346], ["Al", "1a", 0, 0, 0.4906], ["Al", "1b", 0.5, 0.5, 0.7407]]}}, "values": {"formation_energy_eV_per_atom": -0.183, "energy_above_hull_meV_per_atom": 85, "cohesive_energy_eV_per_atom": 5.38, "band_gap_eV": 0.0, "states_at_fermi_level_per_eV_per_atom": 0.39, "unenhanced_sommerfeld_coefficient_mJ_per_K2_per_mol_of_atoms": 0.92, "density_g_per_cm3": 9.07, "volume_Å3_per_atom": 15.28, "magnetic_order": "none", "formation_energy_with_spin_orbit_eV_per_atom": -0.173, "band_gap_with_spin_orbit_eV": 0.0, "states_at_fermi_level_with_spin_orbit_per_eV_per_atom": 0.42, "dimensions_of_bonding": 3, "is_polar": true, "nearest_neighbours_Å": {"W–Mo": 2.66, "Al–Al": 2.72}, "neighbours": {"W": "4 Mo at 2.66 Å, 6 Al (4 at 2.74, 1 at 2.87 and 1 at 2.99 Å) and 4 W at 3.23 Å", "Mo": "4 W at 2.66 Å, 6 Al (4 at 2.73, 1 at 2.89 and 1 at 2.97 Å) and 4 Mo at 3.23 Å", "Al1": "4 Al at 2.72 Å, 4 Mo at 2.73 Å and 2 W at 2.87 and 2.99 Å", "Al2": "4 Al at 2.72 Å, 4 W at 2.74 Å and 2 Mo at 2.89 and 2.97 Å"}, "lowest_mixture_of_other_formulas": [{"formula": "Mo3Al8", "space_group": "C2/m", "share_of_atoms": 0.655, "formation_energy_eV_per_atom": -0.372, "structure_is_from": "the Materials Project"}, {"formula": "W", "share_of_atoms": 0.25}, {"formula": "Mo3Al", "space_group": "Pm-3n", "share_of_atoms": 0.095, "formation_energy_eV_per_atom": -0.257, "structure_is_from": "the Materials Project"}], "energy_above_that_mixture_meV_per_atom": 85}, "notes_on_the_results": {"notes": ["No lower state came from starting with parallel or opposed spins."]}, "run_times": {"relaxation_and_ground_state": ["The learned potential PET-MAD, first guess at the structure, which DFT may not use (4 atoms): 10 s on 4 vCPUs (AMD EPYC).", "Our DFT code, r²SCAN single point, 9 runs: from 3 s (4 atoms, 512 k-points, light settings) to 27 s (8 atoms, 256 k-points, spin-polarised, light settings) on 4 vCPUs, summing to 84 s.", "Our DFT code, r²SCAN relaxation (4 atoms, 576 k-points, 6 steps): 7 s on 4 vCPUs (AMD EPYC).", "Our DFT code, r²SCAN relaxation (4 atoms, 3,388 k-points, 7 steps): 19 s on 16 vCPUs (Intel Xeon).", "Our DFT code, r²SCAN single point with band energies (4 atoms, 720 k-points, bands at 300 k-points): 7 s on 4 vCPUs (AMD EPYC).", "Our DFT code, r²SCAN single point with density of states (4 atoms, 2,250 k-points): 11 s on 4 vCPUs (AMD EPYC).", "Our DFT code, r²SCAN+SOC single point with density of states (4 atoms, 2,250 k-points): 10 s on 16 vCPUs (AMD EPYC).", "Together these used 16 vCPU-minutes."]}}